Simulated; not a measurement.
{"formula": "Ti2Pd2InAl", "space_group": "P-6m2", "property": "altermagnetism and spin splitting", "method": {"name": "r²SCAN", "program": "dft", "known_error": "Its classing of a given order agreed with a second analysis for all 137 antiferromagnets in our tests, so it is as sure as the calculated order and structure."}, "notes": ["The remaining notes are on the crystal's structure and ground state.", "r²SCAN can give a metal moments that are too large, or that the real one lacks, and can choose the wrong order."], "structure": {"cell": {"a": 4.527, "c": 5.552}, "sites": [["Ti", "2g", 0, 0, 0.2381], ["Pd", "1c", "1/3", "2/3", 0], ["Pd", "1f", "2/3", "1/3", 0.5], ["In", "1d", "1/3", "2/3", 0.5], ["Al", "1e", "2/3", "1/3", 0]], "relaxed_in": "r²SCAN", "starting_structure": "a calculated one from the Open Quantum Materials Database"}, "values": {"is_altermagnet": false, "largest_spin_moment_within_a_sphere_μB": 0.55}, "ground_state": {"method": "r²SCAN", "program": "dft", "energy_above_hull_meV_per_atom": 31, "magnetic_order": "antiferromagnetic"}, "notes_on_the_results": {"notes": ["In the calculated order, spins are parallel out to 2.64 Å, and opposed in all of the Ti–Ti pairs at 2.91 Å. The real crystal's pattern can be another.", "It isn't an altermagnet, since a translation takes one spin's atoms to the other's, which makes the two spins' bands the same at every k-point. None of the orders that were searched is one."]}}